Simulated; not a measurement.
{"guest": "Cu", "face": "PtSi(011)", "about": "Cu in place of Si, from the face inwards. That bears on whether it gathers at the face of a growing film of PtSi, or is buried in it. The face was cut from the crystal with a = 5.66, b = 3.63, c = 5.97 Å, with Si outermost.", "method": "Plane-wave PAW DFT in VASP 6.6.1, with its usual datasets at 450 eV. rev-vdW-DF2 made the structures, from the proposals of the learned potential PET-MAD. RPBE, BEEF-vdW and r²SCAN+rVV10 are single points on those, with all lengths scaled to each one's own lattice. The face is an ideal one, in a small cell with no other defect, and energies are electronic unless they say otherwise. The slab is Pt32Si32, 11.3 Å thick with its lowest 20 atoms held, in a cell of 0.79 nm² by 24.9 Å. Its k-mesh is 3×3 for structures and 4×4 shifted for energies, which are extrapolated from a Gaussian smearing of 0.2 eV, and have a dipole correction. The slab's runs have no spin, and each state was tested for a magnet from one start in rev-vdW-DF2. As the clean slab relaxed, an atom moved by 0.34 Å from the ideal cut. Against rev-vdW-DF2's, lengths are +0.7% in RPBE, +0.5% in BEEF-vdW, -0.5% in r²SCAN+rVV10. The guest is counted from solid Cu, and the atom that it replaces from solid Si, which needn't be in equilibrium with this compound.", "search": "One Si atom was replaced in each of 4 of its planes. At each site, PET-MAD relaxed 32 starts up to 1.5 Å off the site, and DFT the lowest one or two that stayed within 2.4 Å of it and left the other atoms on theirs. Any structure in which whole planes of the film had slid was set aside, even if lower, since these values are for the unfaulted film. The guest may be lower between the atoms, on top of the face, or where a neighbour has filled the site, none of which is sought here, and nor is any barrier.", "known_errors": ["Our check against measurements, mostly quoted ones, had only lone atoms in pure metals, with no halogen and only two on a lattice site. It added the interstitials' zero-point energies. For the deepest H's energy against the enthalpy of solution in the bulk, in 14 cases (H), rev-vdW-DF2 was off by a mean 0.11 eV (24% of their mean size), and by 21% in the changes between them, which met our mark. The first figure is 42% in RPBE, 52% in BEEF-vdW and 23% in r²SCAN+rVV10. For the face's state against the deepest, beside the enthalpy of segregation, in 15 cases (C, S, Si and H), rev-vdW-DF2 was off by a mean 0.29 eV (23% of their mean size), and by 56% in the changes between them, which missed our mark. The first figure is 25% in RPBE, 25% in BEEF-vdW and 30% in r²SCAN+rVV10. Those on a lattice site were off by 0.70 eV (50%) and 0.75 eV (79%), against measurements that we had marked beforehand as weak.", "In random samples, the differences between a case's states and tops moved by a mean 0.01 eV (1% of their mean size) and at most 0.10 eV, in 174 cases, with two more k-points each way in rev-vdW-DF2. Lone atoms' formation energies then moved by a mean 0.01 eV (1% of their mean size) and at most 0.14 eV, in 171 cases. The Bader charges' grid wasn't tested.", "Our DFT code, a second code with its own datasets, differed on the energies between states and tops by a mean 0.02 eV (1% of their mean size) and at most 0.14 eV, in 122 cases, and in r²SCAN+rVV10 by a mean 0.02 eV (1% of their mean size) and at most 0.15 eV, in 122 cases. It didn't repeat the formation energies.", "On lattice sites, a larger slab moved those differences in rev-vdW-DF2 by a mean 0.11 eV (13% of their mean size) and at most 0.53 eV, in 18 cases, and the formation energies by a mean 0.09 eV (5% of their mean size) and at most 0.59 eV, in 20 cases.", "Between the atoms, a larger slab moved those differences in rev-vdW-DF2 by a mean 0.08 eV (4% of their mean size) and at most 0.37 eV, in 9 cases, and the formation energies by a mean 0.05 eV (4% of their mean size) and at most 0.20 eV, in 9 cases.", "With three times the starts, on the same potential, 1 of 119 states and 1 of 15 tops were new or over 0.05 eV lower."], "sites": [{"site_under_the_outermost_atoms_Å": 0.0, "the_guest_lies": "in the site", "formation_energy_eV": {"rev-vdW-DF2": 0.62, "RPBE": 0.45, "BEEF-vdW": 0.4, "r²SCAN+rVV10": 0.59, "range": "0.22 eV, 43% of their mean size", "signs": "agree"}, "energy_over_that_at_5.1_Å_eV": {"rev-vdW-DF2": 0.08, "RPBE": -0.06, "BEEF-vdW": -0.04, "r²SCAN+rVV10": 0.11, "range": "0.17 eV, of values near zero", "signs": "differ"}, "in_rev-vdW-DF2": {"move_off_the_site_Å": 0.16, "height_over_the_clean_face's_outermost_atoms_Å": -0.15, "nearest_neighbours_Å": {"Si": [2.45], "Pt": [2.55, 2.57, 2.57, 2.59]}, "bader_charge_e": 0.19, "largest_move_of_a_film_atom_Å": 0.18, "it_and_its_neighbours_Å": "Cu 0.00 0.00 -0.15; Si 1.17 1.50 -1.69; Pt -0.08 -2.40 -1.00; Pt -1.08 2.16 -1.02; Pt 2.24 -0.62 -1.24; Pt -2.32 -0.48 -1.21"}}, {"site_under_the_outermost_atoms_Å": 1.9, "the_guest_lies": "in the site", "formation_energy_eV": {"rev-vdW-DF2": 0.96, "RPBE": 0.87, "BEEF-vdW": 0.83, "r²SCAN+rVV10": 0.92, "range": "0.13 eV, 15% of their mean size", "signs": "agree"}, "energy_over_that_at_5.1_Å_eV": {"rev-vdW-DF2": 0.41, "RPBE": 0.35, "BEEF-vdW": 0.38, "r²SCAN+rVV10": 0.43, "range": "0.08 eV, 20% of their mean size", "signs": "agree"}, "in_rev-vdW-DF2": {"move_off_the_site_Å": 0.16, "height_over_the_clean_face's_outermost_atoms_Å": -2.0, "nearest_neighbours_Å": {"Si": [2.45, 2.79], "Pt": [2.54, 2.58, 2.59, 2.61, 2.61, 2.7]}, "bader_charge_e": 0.17, "largest_move_of_a_film_atom_Å": 0.46, "it_and_its_neighbours_Å": "Cu 0.00 0.00 -2.00; Si -1.14 -1.49 -0.43; Pt 0.09 2.39 -1.12; Pt 2.30 0.47 -0.95; Pt 1.02 -2.24 -1.18; Pt -0.38 -1.11 -4.33; Pt -2.33 0.52 -0.95; Pt 0.98 1.56 -3.97; Si -2.52 -0.57 -3.06"}}, {"site_under_the_outermost_atoms_Å": 3.1, "the_guest_lies": "in the site", "formation_energy_eV": {"rev-vdW-DF2": 0.72, "RPBE": 0.65, "BEEF-vdW": 0.57, "r²SCAN+rVV10": 0.65, "range": "0.15 eV, 23% of their mean size", "signs": "agree"}, "energy_over_that_at_5.1_Å_eV": {"rev-vdW-DF2": 0.17, "RPBE": 0.13, "BEEF-vdW": 0.13, "r²SCAN+rVV10": 0.17, "range": "0.04 eV, 27% of their mean size", "signs": "agree"}, "in_rev-vdW-DF2": {"move_off_the_site_Å": 0.09, "height_over_the_clean_face's_outermost_atoms_Å": -3.13, "nearest_neighbours_Å": {"Pt": [2.53, 2.55, 2.57, 2.61, 2.62, 2.7], "Si": [2.66, 2.83]}, "bader_charge_e": 0.23, "largest_move_of_a_film_atom_Å": 0.16, "it_and_its_neighbours_Å": "Cu 0.00 0.00 -3.13; Pt 2.34 0.50 -3.97; Pt -0.96 -0.57 -0.84; Pt -2.36 0.52 -4.00; Pt 0.95 -2.17 -4.23; Pt 0.01 2.39 -4.22; Si -1.26 -1.47 -4.96; Pt 1.33 1.22 -1.13; Si 0.03 -2.56 -1.94"}}, {"site_under_the_outermost_atoms_Å": 5.1, "the_guest_lies": "in the site", "formation_energy_eV": {"rev-vdW-DF2": 0.55, "RPBE": 0.52, "BEEF-vdW": 0.44, "r²SCAN+rVV10": 0.49, "range": "0.11 eV, 22% of their mean size", "signs": "agree"}, "in_rev-vdW-DF2": {"move_off_the_site_Å": 0.06, "height_over_the_clean_face's_outermost_atoms_Å": -5.1, "nearest_neighbours_Å": {"Pt": [2.55, 2.57, 2.57, 2.61, 2.63, 2.67], "Si": [2.74, 2.76]}, "bader_charge_e": 0.21, "largest_move_of_a_film_atom_Å": 0.2, "it_and_its_neighbours_Å": "Cu 0.00 0.00 -5.10; Pt -2.31 -0.49 -4.15; Pt 0.89 0.66 -7.42; Pt 2.34 -0.54 -4.18; Pt -0.95 2.13 -3.92; Pt 0.01 -2.37 -3.96; Pt -1.40 -1.20 -7.04; Si 1.29 1.51 -3.21; Si -0.06 2.57 -6.13"}}], "run_times": ["a search with the learned potential PET-MAD, 5 runs (64 atoms): 41 to 73 s each on 16 vCPUs (AMD EPYC, Intel Xeon).", "rev-vdW-DF2 single point on a slab in our DFT code, 5 runs (64 atoms): 65 to 140 s each on 16 vCPUs (Intel Xeon).", "r²SCAN+rVV10 single point on a slab in our DFT code, 5 runs (64 atoms): 178 to 377 s each on 16 vCPUs (Intel Xeon)."]}